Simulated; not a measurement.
{"formula": "CaAg2GeSe4", "space_group": "I222", "property": "effective masses", "method": {"name": "r²SCAN+rVV10 without spin–orbit coupling or phonons, as the bare bands' conductivity masses, averaged over each edge's carriers at 300 K", "program": "The DFT code and BoltzTraP2 26.3.1"}, "notes": ["A carrier's mass is the harmonic mean over directions.", "The distance to the next band is the least at one k-point, among the states within 0.1 eV of the edge.", "Coordinates of k are in the reciprocal axes of the conventional cell.", "The remaining notes are on the crystal's structure and ground state.", "r²SCAN+rVV10 puts Cu's and Ag's filled d levels too high, so such a compound's gap is typically 0.6 to 1.1 eV too narrow, and can close."], "caution": "Some of these results are doubtful; see the notes after them.", "structure": {"cell": {"a": 7.121, "b": 7.367, "c": 7.431}, "sites": [["Ag", "4g", 0, 0.2997, 0], ["Ca", "2b", 0.5, 0, 0], ["Ge", "2c", 0, 0, 0.5], ["Se", "8k", 0.191, 0.1847, 0.3157]], "relaxed_in": "r²SCAN+rVV10", "starting_structure": "a calculated one, made by putting other elements into a structure from the Materials Project or the Crystallography Open Database and relaxing it with the learned potential PET-OMat"}, "values": {"electron_mass_mₑ": 0.32, "electron_masses_by_direction_mₑ": {"along a": 0.24, "along c": 0.35, "along b": 0.41}, "electron_density_of_states_mass_mₑ": 0.41, "effective_density_of_conduction_states_at_300_K_per_cm3": 6.5e+18, "conduction_bottom_at": "Γ", "distance_to_the_next_conduction_band_eV": 1.22, "hole_mass_mₑ": 0.34, "hole_masses_by_direction_mₑ": {"along c": 0.22, "along a": 0.28, "along b": 1.1}, "hole_density_of_states_mass_mₑ": 0.39, "effective_density_of_valence_states_at_300_K_per_cm3": 6.1e+18, "valence_top_at": "zone-boundary point k = (0, 0, 1)", "distance_to_the_next_valence_band_eV": 1.73}, "ground_state": {"method": "r²SCAN+rVV10", "program": "dft", "energy_above_hull_meV_per_atom": 45, "magnetic_order": "none"}, "notes_on_the_results": {"notes": ["The gap of these bands, 0.16 eV, is well under HSE06's with spin–orbit coupling, 0.62, so a light band's mass is probably too light."], "on_the_method": {"known_error": "These bands' gap is far from HSE06's, which our tests don't cover, and a light band's mass can then be off by a factor of two or more."}}, "run_times": {"this_property": ["r²SCAN+rVV10 single point with band energies (8 atoms, 108 k-points, bands at 51 k-points): 25 s on 4 vCPUs (AMD EPYC).", "r²SCAN+rVV10 single point with band energies, 5 runs (8 atoms, 108 k-points): from 17 s to 34 s (both of those: bands at 320 k-points) on 16 vCPUs, summing to 1.8 min.", "BoltzTraP2, band interpolation and Boltzmann transport (8 atoms, 2 bands, 608 irreducible k-points): 16 s on 4 vCPUs (AMD EPYC).", "Together these used 32 vCPU-minutes."]}}